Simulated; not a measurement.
{"formula": "Y3Cu8Al3", "space_group": "Immm", "property": "relaxed structure and formation energy", "method": {"name": "r²SCAN", "program": "dft", "known_error": "On alloys and other crystals with few anions or none in our tests, it missed measured formation enthalpies by 0.05 eV per atom and volumes by 1.5% on average. Its competing phases and elements may have used any of our builds. Put on one zero, their energies agreed within 0.13 meV per atom in nine of ten, but about one magnetic run in fifty ended in another state."}, "notes": ["A learned potential took the relaxation's first steps, and DFT finished it. No distortion of lower symmetry was looked for, except any that an order of spins or orbitals brings, so the crystal may be unstable against one.", "The hull is built from a list of measured and predicted phases of these elements, in the same method. Most of those were relaxed by a learned potential and then loosely by DFT, which in a few left the potential's cell as it was.", "In our tests the cohesive energies of 22 transition metals missed by 0.4 eV per atom on average, and a compound carries its elements' errors in proportion.", "The states at the Fermi level are averaged over about 0.1 eV.", "A label such as Y1 counts that element's sites, in the structure's order.", "The formation energy is relative to hcp Y (ferromagnetic in r²SCAN, unlike the real metal; the moments lower that metal by about 40 meV per Y atom), fcc Cu and fcc Al.", "Our list of phases has no other structure of this formula, so none was compared."], "structure": {"cell": {"a": 4.166, "b": 8.743, "c": 12.513}, "sites": [["Y", "2a", 0, 0, 0], ["Y", "4i", 0, 0, 0.2946], ["Cu", "8l", 0, 0.2844, 0.1288], ["Cu", "8l", 0, 0.3548, 0.3316], ["Al", "2d", 0.5, 0, 0.5], ["Al", "4h", 0, 0.2091, 0.5]], "relaxed_in": "r²SCAN", "before_relaxation": {"source": "a calculated one from the Alexandria database", "space_group": "Immm", "cell": {"a": 4.211, "b": 8.785, "c": 12.618}, "sites": [["Y", "2a", 0, 0, 0], ["Y", "4i", 0, 0, 0.2941], ["Cu", "8l", 0, 0.2852, 0.1289], ["Cu", "8l", 0, 0.3549, 0.3322], ["Al", "2d", 0.5, 0, 0.5], ["Al", "4h", 0, 0.2072, 0.5]]}}, "values": {"formation_energy_eV_per_atom": -0.316, "energy_above_hull_meV_per_atom": 61, "cohesive_energy_eV_per_atom": 4.19, "band_gap_eV": 0.0, "states_at_fermi_level_per_eV_per_atom": 0.49, "unenhanced_sommerfeld_coefficient_mJ_per_K2_per_mol_of_atoms": 1.16, "density_g_per_cm3": 6.24, "volume_Å3_per_atom": 16.28, "magnetic_order": "none", "dimensions_of_bonding": 3, "is_polar": false, "nearest_neighbours_Å": {"Cu–Al": 2.46, "Cu–Cu": 2.46, "Y–Cu": 2.91}, "neighbours": {"Y1": "12 Cu (4 at 2.96 and 8 at 3.22 Å), 4 Al at 3.29 Å and 2 Y at 3.69 Å", "Y2": "12 Cu at 2.91 to 3.24 Å, 4 Al (2 at 3.15 and 2 at 3.31 Å) and 1 Y at 3.69 Å", "Cu1": "3 Cu (2 at 2.46 and 1 at 2.61 Å), 3 Al (1 at 2.48 and 2 at 2.63 Å) and 4 Y (1 at 2.96, 2 at 2.97 and 1 at 3.24 Å) [1 more Cu at 3.22 Å]", "Cu2": "1 Al at 2.46 Å, 4 Cu (2 at 2.46, 1 at 2.54 and 1 at 2.61 Å) and 5 Y (2 at 2.91, 1 at 3.14 and 2 at 3.22 Å)", "Al1": "4 Cu at 2.48 Å, 4 Al at 2.77 Å and 4 Y at 3.31 Å", "Al2": "6 Cu (2 at 2.46 and 4 at 2.63 Å), 2 Al at 2.77 Å and 4 Y (2 at 3.15 and 2 at 3.29 Å)"}, "lowest_mixture_of_other_formulas": [{"formula": "Y6Cu16Al7", "space_group": "Fm-3m", "share_of_atoms": 0.829, "formation_energy_eV_per_atom": -0.395, "structure_is_by_analogy": true}, {"formula": "YCu2", "space_group": "Imma", "share_of_atoms": 0.086, "formation_energy_eV_per_atom": -0.244, "structure_is_from": "the Materials Project"}, {"formula": "YCu4Al", "space_group": "Cmmm", "share_of_atoms": 0.086, "formation_energy_eV_per_atom": -0.332, "structure_is_by_analogy": true}], "energy_above_that_mixture_meV_per_atom": 61}, "notes_on_the_results": {"notes": ["No lower state came from starting with parallel or opposed spins."]}, "run_times": {"relaxation_and_ground_state": ["The learned potential PET-MAD, first guess at the structure, which DFT may not use (14 atoms): 16 s on 4 vCPUs (AMD EPYC).", "r²SCAN single point, 9 runs (14 atoms): from 18 s (135 k-points, light settings) to 54 s (135 k-points, spin-polarised, light settings) on 4 vCPUs (Intel Xeon), summing to 4.7 min.", "r²SCAN single point, 4 runs: from 21 s (14 atoms, 400 k-points) to 50 s (28 atoms, 72 k-points, spin-polarised, light settings) on 16 vCPUs (Intel Xeon), summing to 2.7 min.", "r²SCAN relaxation, 2 runs (14 atoms): 20 s (189 k-points, 5 steps) and 27 s (400 k-points, 6 steps) on 16 vCPUs (Intel Xeon).", "r²SCAN single point with band energies (14 atoms, 288 k-points, bands at 193 k-points): 31 s on 16 vCPUs (Intel Xeon).", "Together these used 84 vCPU-minutes."]}}